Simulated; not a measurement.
{"step": "CH2C* → CHC* + H*", "face": "θ-CuAl₂(001)", "about": "Part of a network of reactions for the thermal atomic layer deposition of CuAl2 on itself. The slab was cut from the crystal at rev-vdW-DF2's lattice (a = 6.044, c = 4.870 Å), and is 7.1 Å thick, with its lowest 55% of atoms held and Al outermost. In rev-vdW-DF2 it had the lowest surface energy of 29 endings of 9 low-index faces that aren't polar, each in its smallest cell, at chemical potentials midway between those of the film's equilibria with its two neighbouring solids. In rev-vdW-DF2's tests of this slab with Cl, CO and an adatom, a finer k-mesh than the energies' moved an energy of adsorption by up to 0.07 eV (5.8%), a wider cell (where the site was the same) by 0.02 eV (1.8%), and more held layers by 0.10 eV (8.0%), where the percentages are of those energies' mean size. The film is taken to be this form of the crystal, though it may grow in another, or be amorphous.", "method": "Plane-wave PAW DFT in our DFT code. rev-vdW-DF2 made the structures and vibrations, from starts that learned potentials proposed, and r²SCAN+rVV10, optB88-vdW and RPBE are single points on those structures. optB88-vdW is close kin to rev-vdW-DF2, so their agreement shows little, and RPBE has no dispersion, so it binds large fragments too weakly. A star marks what is adsorbed. Each fragment is alone in its cell on a clean face, where a film that grows is crowded and rough. Energies are electronic, with no zero-point energy unless they say so. The slab is Al64Cu24, with its lowest 48 atoms held, in a cell of 1.46 nm² by 22.5 Å, with a dipole correction. Its k-mesh is 3×3 for structures and 3×3 for energies, which are extrapolated from a Gaussian smearing of 0.2 eV. Each energy had a search for lower electronic states. rev-vdW-DF2's also tested for a magnet, and the other methods have spin only where it found one. Wavenumbers are with the slab held still, so by the reduced mass the stretch of a bond to one of its atoms is too low, by up to about half where that atom is much the lighter. Reactants and products are each at their lowest found, and apart, from runs that aren't among those timed here. Atoms count as bonded within 1.22 times the sum of their covalent radii plus 0.1 Å, and hollows of different stacking aren't told apart.", "search": "The learned potential PET-MAD began 18 scans and 40 guesses with the bonds half made, and refined the lowest, which it also tried at 24 other places. Another learned potential climbed from 32 copies of the lowest tops. DFT tried 2 of the lowest paths, and a lower one may exist. Moves between sites and conformers are taken to be faster than the step. One calculator jumped between all these structures, which is the likely cause of any warning on its trajectory's energy.", "known_errors": ["Against 15 barriers of small molecules on Ru, Rh, Ir and NiAl, derived from measurements (three are those of functionals that match molecular beams, one of them RPBE), the mean absolute error was 0.41 eV (46% of the mean size) in rev-vdW-DF2, 0.50 (55%) in r²SCAN+rVV10, 0.35 (39%) in optB88-vdW and 0.16 (18%) in RPBE. On average rev-vdW-DF2 put the 7 from the gas 0.56 eV (77%) too low, the 5 splittings on the surface 0.29 eV (31%) too low and the 3 recombinations 0.28 eV (22%) too high. In rev-vdW-DF2, 29 differences between them of over 0.2 eV (0.87 on average) were 58% off, and 86% had the right sign. So rev-vdW-DF2 missed our pass mark (0.2 eV and 25%, with differences under 50% off and 85% right in sign). RPBE met it. Trends between faces are barely tested. No measured case had a halogen, a precursor or a large ligand, or was on Mo or a silicide.", "A random 162 steps were searched again on PET-MAD alone, about three times as hard and from another seed. In rev-vdW-DF2 its top was over 0.1 eV lower (about 14% of a typical barrier) in 24, and that much higher in 11. Only 10 of the lower ones were converged saddles that lead to the products, and those were at most 0.5 eV lower.", "As a test of the program alone, VASP made r²SCAN+rVV10 single points on the same structures for 1099 steps of smaller fragments without spin. Its barriers differed from our DFT code's by a mean 0.004 eV (0.6% of their mean size), and by at most 0.03."], "outcome": "The top is a saddle that was converged on DFT's forces, with a negative curvature along its mode. DFT relaxations from its two sides gave the structures before and after it. Those could stop at 0.05 eV/Å, so either may be a shelf and no true minimum.", "top_above_the_reactants_eV": {"rev-vdW-DF2": 1.43, "r²SCAN+rVV10": 1.61, "optB88-vdW": 1.36, "RPBE": 1.49, "range": "0.25 eV, 17% of their mean size (0.25 eV without RPBE)"}, "reaction_energy_eV": {"rev-vdW-DF2": 0.86, "r²SCAN+rVV10": 1.06, "optB88-vdW": 0.76, "RPBE": 0.89, "range": "0.30 eV, 34% of their mean size (0.30 eV without RPBE)", "signs": "agree"}, "rates": {"about": "By transition-state theory, at kT/h over the highest in free energy of the top and the two sides, with no tunnelling, diffusion or count of equivalent paths. Where two fragments meet, a constant is per site, and is to be multiplied by both coverages. The adsorbate's atoms vibrate harmonically on a rigid slab, with imaginary modes and those under 50 cm⁻¹ raised to that, which understates the entropy of what is loosely bound.", "°C": [200, 300, 400], "forward": {"rev-vdW-DF2_zero_point_change_to_the_top_eV": -0.19, "rev-vdW-DF2_prefactor_over_the_top_at_300_°C_per_s": "8.1e+12", "log10_rate_constant_per_s": {"rev-vdW-DF2": [-0.3, 2.0, 3.7], "r²SCAN+rVV10": [-2.2, 0.5, 2.4], "optB88-vdW": [0.3, 2.6, 4.2], "RPBE": [-1.1, 1.5, 3.2], "range": [2.5, 2.1, 1.8], "range_without_RPBE": [2.5, 2.1, 1.8]}}, "backward": {"rev-vdW-DF2_zero_point_change_to_the_top_eV": -0.03, "rev-vdW-DF2_prefactor_over_the_top_at_300_°C_per_s": "8.8e+12", "log10_rate_constant_per_s": {"rev-vdW-DF2": [7.2, 8.2, 9.0], "r²SCAN+rVV10": [7.4, 8.4, 9.1], "optB88-vdW": [6.9, 7.9, 8.7], "RPBE": [6.8, 7.9, 8.7], "range": [0.6, 0.5, 0.4], "range_without_RPBE": [0.5, 0.5, 0.4]}}}, "in_rev-vdW-DF2": {"apart": {"CH2C*": "C to 3 Al; C to 1 Al", "CHC*": "C to 3 Al; C to 2 Al", "H*": "H to 1 Al"}, "along_the_path": {"before": {"eV_against_the_top_on_the_structures_mesh": -1.35, "parting_C2–H4_Å": 1.1, "bonded": "C to 3 Al; C to 1 Al"}, "top": {"eV_against_the_top_on_the_structures_mesh": 0.0, "parting_C2–H4_Å": 1.79, "bonded": "C to 3 Al; C to 1 Al; H to 1 Al"}, "after": {"eV_against_the_top_on_the_structures_mesh": -0.26, "parting_C2–H4_Å": 2.71, "bonded": "C to 2 Al; C to 1 Al; H to 1 Al"}}, "at_the_top": {"bonds_to_the_slab_Å": {"C1–Al(s)": [1.98, 2.02, 2.3], "C2–Al(s)": [1.99], "H4–Al(s)": [1.69]}, "own_bonds_Å": {"C1–C2": 1.36, "C2–H3": 1.09}, "bader_charge_e": -2.51, "bader_charges_e": {"C1": -1.46, "C2": -0.59, "H3": 0.09, "H4": -0.55}, "work_function_eV": {"clean": 4.06, "with_it": 4.09}, "largest_move_of_a_slab_atom_Å": 0.62, "wavenumbers_cm-1": "662i 234 280 354 410 464 606 697 869 1232 1454 3042", "structure_Å": "C1 0.00 0.00 1.31; C2 -1.20 0.05 1.97; H3 -1.46 -0.09 3.02; H4 -2.07 -1.49 1.69; Al(s) 0.69 -1.51 0.23; Al(s) 1.14 1.33 0.31; Al(s) -1.85 0.90 0.29; Al(s) -2.62 -2.27 0.30"}}, "doubts": ["Some of these results are doubtful; see the notes after them."], "notes_on_the_results": {"doubts": ["CHC* moves distant atoms of the slab by up to 0.54 Å, so its energy may include a change of the face itself."]}, "run_times": ["a search for a fragment's poses with the learned potential PET-MAD (92 atoms): 178 s on 16 vCPUs (AMD EPYC).", "a search for a step's saddles with the learned potential PET-MAD (92 atoms): 682 s on 16 vCPUs (AMD EPYC).", "rev-vdW-DF2 search for a saddle and its ends in our DFT code, with the learned potential PET-MAD choosing the steps (92 atoms): 986 s on 16 vCPUs (AMD EPYC).", "rev-vdW-DF2 relaxation of a slab in our DFT code (88 atoms): 45 s on 16 vCPUs (AMD EPYC).", "rev-vdW-DF2 single point on a slab in our DFT code, with a search for lower electronic states, 3 runs (88 to 92 atoms): 23 to 244 s each on 16 vCPUs (AMD EPYC).", "r²SCAN+rVV10 single point on a slab in our DFT code, with a search for lower electronic states, 2 runs (88 to 92 atoms): 96 to 132 s each on 16 vCPUs (AMD EPYC).", "optB88-vdW single point on a slab in our DFT code, with a search for lower electronic states, 2 runs (88 to 92 atoms): 29 to 50 s each on 16 vCPUs (AMD EPYC).", "RPBE single point on a slab in our DFT code, with a search for lower electronic states, 2 runs (88 to 92 atoms): 28 to 35 s each on 16 vCPUs (AMD EPYC).", "searches for saddles and their ends with a learned potential, and not DFT (92 atoms): 21 s on one shared H100.", "rev-vdW-DF2 force constants of an adsorbate by finite differences in our DFT code (92 atoms): 556 s on 16 vCPUs (AMD EPYC)."]}